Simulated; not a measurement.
{"formula": "TaVP", "space_group": "Pnma", "property": "electric field gradients and quadrupole couplings", "method": {"name": "r²SCAN", "program": "dft", "known_error": "In our tests on 74 crystals, 83 quadrupole couplings of various elements lay typically 10% from the measured ones, and within 25% four times in five, though small ones can be far off."}, "notes": ["The gradients are for atoms at rest. Vzz is the tensor's principal value of largest size. A coupling is the size of eQVzz/h, for the isotope's tabulated quadrupole moment Q (Stone, IAEA, INDC(NDS)-0833, 2021).", "Spin–orbit coupling is left out, which can move the gradients at and beside Ta. In our tests it moved some heavy elements' by next to nothing, and Bi's in Bi₂Se₃ by over half."], "caution": "Some of these results are doubtful; see the notes after them.", "structure": {"cell": {"a": 6.378, "b": 3.386, "c": 7.662}, "sites": [["Ta", "4c", 0.0378, 0.25, 0.167], ["V", "4c", 0.1377, 0.25, 0.5577], ["P", "4c", 0.2615, 0.25, 0.8594]], "relaxed_in": "r²SCAN", "starting_structure": "a calculated one from the Materials Project"}, "values": {"sites": {"Ta": {"Vzz_1e21_V_per_m2": -4.88, "asymmetry": 0.81, "isotope": "181Ta", "quadrupole_coupling_size_MHz": 374, "highest_NQR_line_MHz": 74.6}, "V": {"Vzz_1e21_V_per_m2": -2.13, "asymmetry": 0.49, "Vzz_axis": "at 86° to its shortest bond (to P)", "isotope": "51V", "quadrupole_coupling_size_MHz": 2.68, "highest_NQR_line_MHz": 0.56}, "P": {"Vzz_1e21_V_per_m2": 2.56, "asymmetry": 0.36}}}, "ground_state": {"method": "r²SCAN", "program": "dft", "energy_above_hull_meV_per_atom": 0, "magnetic_order": "none"}, "notes_on_the_results": {"notes": ["By Löwdin's projections, V's d orbitals hold 4.14 electrons, and dxy + dx²−y² − (dxz + dyz)/2 − dz² is −0.06, with z along the axis of Vzz. These counts move charge from anions to cations, so they compare only between sites with like neighbours, and to about 0.03 electron. A positive imbalance makes Vzz more positive, but uneven p orbitals, which aren't counted, often outweigh it.", "At Ta and P, a coarser mesh of k-points may change the gradient by up to a quarter, or by 0.04 × 10²¹ V/m² where it is small.", "Where the asymmetry is near 1, Vzz's sign and axis say little."]}, "run_times": {"this_property": ["r²SCAN single point with electric field gradients (12 atoms, 1,092 k-points): 11 s on 16 vCPUs (AMD EPYC).", "r²SCAN single point with electric field gradients (12 atoms, 540 k-points): 29 s on 4 vCPUs (AMD EPYC).", "r²SCAN single point (12 atoms, 540 k-points): 34 s on 4 vCPUs (AMD EPYC).", "Together these used 7.1 vCPU-minutes."]}}